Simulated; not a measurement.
{"formula": "NaY(CO3)F2", "space_group": "Pnma", "property": "spin–orbit splittings at the band edges", "method": {"name": "r²SCAN with spin–orbit coupling", "program": "dft", "known_error": "In our tests on 11 semiconductors with no atom heavier than tellurium, r²SCAN's split-off energies were typically 5% under the measured ones (in Carrier and Wei, arXiv:cond-mat/0403409), while its gaps are usually too narrow, and its spin splittings have had only one test against measurement (Sakano et al., arXiv:1205.3005)."}, "notes": ["The bands, and so the gap, were made self-consistent with spin–orbit coupling, with no atom moved.", "The crystal has an inversion, which with time reversal keeps every level twofold, so no band's spins are split.", "Coordinates of k are in the reciprocal axes of the conventional cell.", "The remaining notes are on the crystal's structure and ground state.", "The gap in r²SCAN is typically 20 to 30% too narrow, by our tests."], "values": {"r²SCAN_gap_without_the_coupling_eV": 6.0, "r²SCAN_gap_with_the_coupling_eV": 6.0, "valence_top_at": "Γ", "conduction_bottom_at": "near k = (0.42, 0, 0)", "valence_spin_splitting_meV": 0, "valence_spin_splitting_coefficient_α_eV_Å": 0, "conduction_spin_splitting_meV": 0, "conduction_spin_splitting_coefficient_α_eV_Å": 0}, "structure": {"cell": {"a": 6.309, "b": 6.955, "c": 9.157}, "sites": [["Na", "4c", 0.1699, 0.25, 0.2178], ["Y", "4c", 0.0113, 0.25, 0.5773], ["C", "4c", 0.4579, 0.25, 0.5585], ["O", "4c", 0.1571, 0.25, 0.9567], ["O", "4c", 0.3346, 0.25, 0.447], ["O", "4c", 0.3672, 0.25, 0.6858], ["F", "8d", 0.0437, 0.5605, 0.6307]], "relaxed_in": "r²SCAN", "starting_structure": "a measured one from the Crystallography Open Database"}, "ground_state": {"method": "r²SCAN", "program": "dft", "energy_above_hull_meV_per_atom": 0, "magnetic_order": "none"}, "notes_on_the_results": {"notes": ["Without the coupling, neither edge is a threefold level that lies clear of the other bands, so no split-off energy is given."]}, "run_times": {"this_property": ["r²SCAN+SOC single point with band energies (32 atoms, 24 k-points, with a search for the band edges over many further k-points): 24 s on 16 vCPUs (AMD EPYC)."]}}